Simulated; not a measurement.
{"formula": "YPO4", "space_group": "I4_1/amd", "property": "point defect", "of": {"defect": "O vacancy"}, "method": {"name": "HSE06 supercell at one k-point, with the atoms held where r²SCAN left them after a search in PBEsol, and corrected for its size", "program": "VASP 6.6.1, with our DFT code for the band gap and the permittivities, and pydefect 0.10.1 for the correction", "known_error": "Seven anion vacancies' levels were 0.5 eV from measured ones on average."}, "notes": ["Charges from +2 to −4 were calculated, in a supercell of 72 atoms whose images lie 9.8 Å apart. There, at one mean-value k-point, away from Γ, VASP relaxed 15 defect structures with PBEsol, and then, with r²SCAN, the best at each charge that the defect held. A relaxation stops, often at its first step in the second functional, once it is predicted to gain under 4 meV more in the first or 8 meV in the second, and that gain is counted. One that runs out of steps may have up to 50 meV left. The size correction (after Kumagai and Oba) uses a static permittivity of 8.2 to 9.3 by axis.", "A charge more negative than −2 would be unusual for this defect, and isn't counted.", "Only the nearest neighbours are listed, so longer bonds may be left out.", "The remaining notes are on the crystal's structure and ground state.", "The gap in r²SCAN is typically 20 to 30% too narrow, by our tests."], "caution": "Some of these results are doubtful; see the notes after them.", "values": {"host_band_gap_eV": 7.82, "stable_charges": [2, 0, -1], "further_charges_may_be_stable": true, "transition_levels": [{"charges": "+2/0", "above_valence_band_eV": 2.96, "below_conduction_band_eV": 4.86}, {"charges": "0/-1", "above_valence_band_eV": 6.95, "below_conduction_band_eV": 0.87}]}, "structure": {"origin_choice": 2, "cell": {"a": 6.904, "c": 6.026}, "sites": [["Y", "4a", 0, 0.75, 0.125], ["P", "4b", 0, 0.25, 0.375], ["O", "16h", 0, 0.0754, 0.2157]], "relaxed_in": "r²SCAN", "starting_structure": "a measured one from the Crystallography Open Database"}, "ground_state": {"method": "r²SCAN", "program": "our DFT code", "energy_above_hull_meV_per_atom": 0, "magnetic_order": "none"}, "notes_on_the_results": {"notes": ["VASP then ran HSE06 on seven of the defect's structures and on the perfect cell, with the atoms held. Those are the states that were stable in r²SCAN or might become so, and the hybrid hasn't tested any other charge. The valence-band top is the perfect cell's highest level, moved by r²SCAN's step from its k-point to the true top, and the gap of 7.8 eV is HSE06's by our DFT code.", "The study in r²SCAN has these doubts. At a charge of −3, but for the move of the conduction-band bottom to HSE06's, electrons are bound hardly more deeply than in the perfect crystal, if at all, and may lie on the host. So that charge isn't counted. Whether a charge more negative than −1 is stable isn't known, since that turns on an energy that this method can't give. The hybrid ran only on its structures, so a level beside a charge of −3 isn't settled here either.", "As the Fermi level rises through the gap, the defect's charge seems to go from +2 to 0, then −1, then −3, then −4. (+2/0) lies 2.96 eV above the valence-band top and 4.86 eV below the conduction-band bottom. It takes more than one electron at once (negative U), and there the charge +1 lies 0.36 eV higher. (0/−1) lies 6.95 eV above the valence-band top and 0.87 eV below the conduction-band bottom. (−1/−3) isn't settled, and came out 7.00 eV above the valence-band top and 0.83 eV below the conduction-band bottom. It takes more than one electron at once, but there the charge −2 lies 0.09 eV higher, so near that a negative U isn't shown. (−3/−4) isn't settled, and came out 7.75 eV above the valence-band top and 0.08 eV below the conduction-band bottom.", "Counting from the valence-band top, the study from r²SCAN's energies, in the same gap, has (+2/0) at 2.81 eV; (0/−1) at 6.86 eV; (−1/−3) at 6.92 eV; (−3/−4) at 7.77 eV. Not all of that study's levels are settled.", "At a charge of +2, one P atom nearby moves 1.0 Å away from the site, and then has 4 O at 1.50 to 1.69 Å. At a charge of 0, its nearest P (at first 1.54 Å away) moves about 0.15 Å inwards. At a charge of −1, with one unpaired electron and 79% of the atoms' spin on two Y, its nearest P (at first 1.54 Å away) moves about 0.15 Å inwards. At a charge of −3, with one unpaired electron and 53% of the atoms' spin on one Y, one P atom nearby moves 1.1 Å, and then has 2 O at 1.69 Å. At a charge of −4, one P atom nearby moves 1.0 Å towards the site, and then has 1 O at 1.72 Å.", "That near the conduction-band bottom, and at so high a charge, (−3/−4) may not lie in the gap at all, given the error of the correction for the cell's size. At a charge of −3 or −4 the defect has more electrons than its kind usually holds. The extra electrons may be trapped on the host's atoms beside it, and no run shows whether they would be lower if trapped far away.", "HSE06 often makes so wide a gap too narrow, by a few tenths of an eV or, in the widest, by over 2 eV, so levels may lie further from one edge or both than is given, and one just inside the true gap may be missed.", "The remaining notes are on the crystal's structure and ground state.", "Learned potentials relaxed some other structures of this formula and put them higher, and DFT didn't calculate them, so one may still be lower."]}, "run_times": {"this_property": ["Our DFT code, r²SCAN single point (12 atoms, 4×4×4 k-mesh): 6 s on 4 vCPUs (AMD EPYC).", "Our DFT code, HSE06 single point with band energies (12 atoms, 32 k-points, bands at 3 k-points): 19 s on 16 vCPUs (AMD EPYC).", "Our DFT code, r²SCAN single point with band energies (12 atoms, 5×5×5 k-mesh, bands at 4 k-points): 7 s on 4 vCPUs (AMD EPYC).", "Our DFT code, r²SCAN DFPT Γ-point phonons, permittivity and Born charges with their ground state (12 atoms, 4×4×4 k-mesh, further k-points of its own for the field's response): 24 s on 16 vCPUs (Intel Xeon).", "pydefect, finite-size charge corrections, 25 runs: 2 to 3 s each on 4 vCPUs, summing to 53 s.", "Its runs, timed or not, include those on the perfect crystal, and the semilocal search for the defect's structures."]}}